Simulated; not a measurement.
{"property": "core-level binding energies and their shifts (XPS)", "surface": "TiN(111), with a full layer of O in the places of the next N, and H on one O in three", "species": "H (hydrogen atom), adsorbed whole. It is bonded to 1 O of the surface.", "structure_from": "r²SCAN+rVV10 in our DFT code relaxed it, after a search with a learned potential. It's the lowest structure found in which the adsorbate stays whole, but the search also met a lower product of a reaction. In that functional it lies at -1.80 eV from the clean slab and the free adsorbate.", "series": ["Core levels after adsorption of single atoms on TiN(111), with a full layer of O in the places of the next N, and H on one O in three, changing the element", "Core levels after adsorption of H on the metals, nitrides and oxides that meet in selective deposition, changing the surface", "Core levels after adsorption of H on TiN(111), changing how the surface is ended"], "slab": "The slab was cut from the bulk crystal, with 7 atomic layers, of which 4 are Ti. The lowest 3 are held at the bulk's places. A held layer of O covers its back. Here its cell has 48 Ti, 36 N, 24 O and 5 H in all, on 0.93 nm², which makes 1.08 of the added species per nm². The full, ordered layer is an idealised ending.", "definition": "A binding energy is the energy that takes one electron out of that atom's core shell, with the other electrons relaxed and the nuclei held, as in the main line of an X-ray photoelectron spectrum (XPS). It counts from the Fermi level. For a shift from a gas, the clean face's work function is added. A shift is this line less the other, so that a positive one is a higher binding energy. Its initial-state part is the change in the depth of the shell's Kohn–Sham level without a hole, and its final-state part is the rest, which is negative where the hole is better screened. Satellites, multiplets and vibrations are left out.", "method": "Plane-wave PAW DFT in VASP 6.6.1, in r²SCAN, RPBE and PBEsol, all on that one structure, with a cutoff of 450 eV, real-space projectors, Gaussian smearing of 0.15 eV, a shifted 3×3 mesh, and the Coulomb kernel cut off across the vacuum. The PAW files are Ti_sv, N_GW, O and H. Each energy is the difference of two self-consistent total energies, with and without the hole (ΔSCF). The hole is spherical and has no spin, and the rest of the core is frozen. The runs have no spin. The electron goes to the Fermi level. Our own classical correction, for a charge and its mirror image with the calculated dipole, takes out the repulsion of the hole's periodic images. Charges are Bader's, from critic2, and count the hole's own. They're only a rough guide to a shift, since a hole makes its atom's basin swell, and the border between two atoms of one element moves easily. So a species' gain of Bader electrons overstates what the hole draws from the slab, most of all where its atom is bonded to the surface. A bond here is a distance within about 0.4 Å of the sum of two covalent radii.", "scale": "The calculation gives only differences, so each functional is made to match one measured line of each element, which no shift depends on: O 1s at 539.9 eV in H2O gas (as given by Ozaki et al., 2016); N 1s at 405.52 eV in NH3 gas (as given by Jana and Herbert, 2023); Ti 2p3/2 at 453.8 eV from the Fermi level in titanium (as given by the X-Ray Data Booklet).", "known_errors": "Our lab check was on faces of metals, clean and with atoms or small molecules. r²SCAN missed 19 measured shifts of the substrate's own top atoms by 0.07 eV on average, or 20% of their mean size (RPBE by 0.06 eV and PBEsol by 0.06 eV), and by 0.1 at most, and had the right sign in 15 of the 15 of 0.2 eV or more. It missed 34 binding energies by 0.20 eV on average, or 0.05% (RPBE by 0.26 eV and PBEsol by 0.27 eV), and by 0.7 at most. In a change of those from one species or surface to another it missed by 0.29 eV, or 23% of the changes' mean size. That met our own marks. It had no case like this one, with such a species on this sort of substrate, so these values' errors may be larger. The scale of Ti is set in a metallic crystal, and carries over to other materials less well. On such scales r²SCAN's binding energies of gases were off from measurements by -0.1 to +0.1 eV for Sn, -1.2 to -0.3 eV for Ti, -1.1 to -0.3 eV for Cr, +0.3 to +0.4 eV for Fe and +0.2 to +0.9 eV for Co (at most 0.3%), and no other element was tested. A distance between such a line and another element's has that error too, and shifts between like compounds should be surer. On the molecules by which we chose the PAW files, r²SCAN's shifts differed on average from those of all-electron PySCF, whose whole core relaxes, by 0.03 eV for O (2%; 8 molecules; 0.05 eV in the final-state part alone), 0.04 eV for N (1%; 8 molecules; 0.02 eV in the final-state part alone) and 0.09 eV for Ti (3%; 3 molecules; 0.10 eV in the final-state part alone). In tests on Al, Cu or Ru, a line moved by 0.02 eV on average and 0.07 at most with the holes twice as far apart, at the same coverage (6 holes, in PBEsol); by 0.01 eV on average and 0.02 at most with a finer k-mesh (6 holes, in PBEsol); by 0.04 eV on average and 0.14 at most with a cutoff of 600 eV and exact projectors (6 holes, in r²SCAN). At the top of a tall species the holes' distance moved one by 0.11 eV. No thicker slab of a metal was tested. No shift of a surface species from a free molecule was checked against measurements, and such a one also has the error of the face's vacuum level. The lines are for this coverage, and include the field of the species in the other cells. In three PBEsol tests outside metals, a quarter of the coverage moved a line by 0.14 to 0.37 eV, or 14 to 27% of the species' change to the vacuum level. A line also depends on its structure: bonds 0.02 Å shorter moved one molecule's Hf 4f by 0.22 eV.", "substrate": {"about": "Its own lines are of a hole in a supercell of 128 atoms of the bulk crystal, at the slab's calculated lattice. The scales' crystals have lattices of their own, so even a pure metal's line can differ a little from the one that sets its scale.", "binding_energy_eV": {"Ti 2p3/2": {"r²SCAN": 454.73, "RPBE": 454.75, "PBEsol": 454.76}, "N 1s": {"r²SCAN": 397.22, "RPBE": 397.22, "PBEsol": 397.43}}, "clean_face's_work_function_eV": {"r²SCAN": 3.48, "RPBE": 3.35, "PBEsol": 3.56}, "work_function_with_the_species_in_r²SCAN_eV": 2.96}, "lines": [{"line": "O 1s", "atom": "O1", "which_is": "surface O bonded to H and 3 Ti", "atoms_like_it_with_itself": 1, "bond_lengths_ang": {"H": [0.96], "Ti": [2.12, 2.13, 2.13]}, "height_over_the_clean_face's_outermost_heavy_atom_ang": 0.0, "binding_energy_eV": {"r²SCAN": 532.94, "RPBE": 532.68, "PBEsol": 532.84}, "in_r²SCAN": {"bader_charge_without_and_with_the_hole_e": [-1.36, -0.92], "correction_for_the_hole's_images_already_included_eV": 0.0}}], "clean_face's_top_atoms'_binding_energies_in_r²SCAN_eV": ["O bonded to H and 3 Ti, 0.0 Å deep: 532.67", "O bonded to 3 Ti, 0.1 Å deep: 530.14"], "structure": {"about": "In Å, with z along the outward normal. The atoms with lines are numbered, and the rest of the species and the slab's nearest atoms follow.", "cell_ang": [[10.347, 0.0, 0.0], [-5.174, 8.961, 0.0], [0.0, 0.0, 21.0]], "atoms": ["O1 0.00 0.00 0.00", "H 0.00 0.00 0.96", "Ti 0.93 -1.49 -1.19", "Ti 0.83 1.56 -1.19", "Ti -1.76 -0.06 -1.19", "N -0.86 -1.50 -2.32", "N -0.87 1.50 -2.32", "N 1.73 0.01 -2.32", "O 2.58 -1.49 -0.11", "O 2.59 1.50 -0.01", "O -2.59 -1.49 -0.11", "O 0.00 2.98 -0.11", "O -2.60 1.49 -0.01", "O 0.00 -3.00 -0.01", "H 2.64 1.55 0.95", "H -2.67 1.51 0.95", "H 0.01 -3.08 0.95", "Ti 0.00 0.00 -3.55"]}, "run_times": ["the ground state of a slab in VASP, in PBEsol and then RPBE and then r²SCAN (113 atoms): 1,679 s on 16 vCPUs (Intel Xeon).", "a core hole of a slab in VASP, in PBEsol and then RPBE and then r²SCAN (113 atoms): 1,602 s on 16 vCPUs (AMD EPYC)."]}